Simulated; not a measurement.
{"formula": "Ni5(PO4)2(P2O7)2", "space_group": "P2_1/c", "property": "band gap", "method": {"name": "HSE06, without phonons or spin–orbit coupling", "program": "dft", "known_error": "In our tests on 44 magnetic insulators of 3d metals, HSE06 missed the measured gap, mostly an edge of absorption, by 0.7 eV on average, and was usually too wide."}, "notes": ["The least direct gap is taken within one spin.", "HSE06 can hold up moments and open a false gap in a compound that is really a metal, as many with one d electron or a mixed valence are.", "Coordinates of k are in the reciprocal axes of the conventional cell.", "The remaining notes are on the crystal's structure and ground state.", "r²SCAN+U can choose the wrong magnetic order, or give one to a crystal that really has none."], "caution": "The crystal's structure or ground state is in some doubt; see the notes after the results.", "structure": {"cell": {"a": 12.476, "b": 6.579, "c": 10.266, "beta": 105.57}, "sites": [["Ni", "2a", 0, 0, 0], ["Ni", "4e", 0.1339, 0.2499, 0.2897], ["Ni", "4e", 0.3235, 0.009, 0.805], ["P", "4e", 0.085, 0.7381, 0.7753], ["P", "4e", 0.251, 0.1049, 0.0768], ["P", "4e", 0.4165, 0.7034, 0.5943], ["O", "4e", 0.0047, 0.2139, 0.1437], ["O", "4e", 0.0093, 0.2101, 0.8636], ["O", "4e", 0.1498, 0.5503, 0.8264], ["O", "4e", 0.1563, 0.578, 0.2671], ["O", "4e", 0.1608, 0.5527, 0.5547], ["O", "4e", 0.2394, 0.2336, 0.679], ["O", "4e", 0.2621, 0.1969, 0.9432], ["O", "4e", 0.3679, 0.4993, 0.6428], ["O", "4e", 0.3762, 0.6177, 0.1577], ["O", "4e", 0.3812, 0.7072, 0.4402], ["O", "4e", 0.4581, 0.1827, 0.8617]], "relaxed_in": "r²SCAN+U (U = 2.4 eV on Ni)", "starting_structure": "a calculated one from the Alexandria database"}, "values": {"band_gap_eV": 0.78, "gap_type": "between opposite spins", "valence_top_at": "zone-boundary point k = (0.5, 0.5, −0.5)", "conduction_bottom_at": "zone-boundary point k = (0, 0.5, 0)", "least_direct_gap_eV": 1.02, "least_direct_gap_at": "zone-boundary point k = (0.5, 0, 0)", "sizes_of_the_largest_moments_within_atomic_spheres_μB": {"Ni": 1.84, "O": 0.33}}, "ground_state": {"method": "r²SCAN+U", "program": "dft", "energy_above_hull_meV_per_atom": 103, "band_gap_eV": 0.0, "magnetic_order": "ferromagnetic", "kind_of_order_is_decided_in_this_method": false}, "notes_on_the_results": {"notes": ["The valence top is in the majority spin, and the conduction bottom in the other.", "The structure was relaxed as a metal's, since r²SCAN+U leaves it no gap.", "The remaining notes are on the crystal's structure and ground state.", "The magnetic order is undecided, since the lowest states are too close to rank with confidence.", "The crystal comes out as a metal with its U, which suits insulators: a U favours moments, and an order of charges or orbitals that would open a gap can be missed."]}, "run_times": {"this_property": ["HSE06 single point with band energies, 3 runs (66 atoms, 9 k-points, spin-polarised): from 2.4 min (bands at 7 k-points) to 3.2 min (bands at 11 k-points) on 32 vCPUs (Intel Xeon), summing to 8.6 min.", "PBEsol+U single point, 2 runs (66 atoms, 9 k-points, spin-polarised): 11 to 18 s each on 16 vCPUs (Intel Xeon).", "PBEsol+U search for the lowest filling of the orbitals (66 atoms, 9 k-points, spin-polarised, light settings): 2.1 min on 16 vCPUs (AMD EPYC).", "Together these used 5.3 vCPU-hours."]}}